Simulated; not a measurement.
{"series": "A molecule breaks one of a surface atom's bonds (the etchant: I₂; the proton's relay: none; the atom's end groups: I₂; the atom's bonds to the solid: 2; the earlier steps: 1 × HI; the kind of bond: one to the solid)", "what_changes": "the surface and its site, and where an atom has unlike bonds the one that breaks", "about": "These values are gathered from the members' own records, and the series may have further members that aren't given here. A pair of members is compared in the methods that have both. The methods disagree on it if two put it in opposite orders, each by more than any stated margin, and it's otherwise too close to tell if one is within that margin. Signs are counted likewise. A percentage is null where the mean size is within the margin. Agreement between methods doesn't show that they're right.", "quantities": [{"quantity": "the adsorption energy, in eV", "methods_and_checks": ["Plane-wave PAW DFT on slabs in the DFT code, with no zero-point terms. A learned potential proposed the structures, r²SCAN+rVV10 converged them, and any other method is a single point on those. Where 17 saddles from the same search were set against experiments, mostly for small molecules on silicon and metals, r²SCAN+rVV10's energy from the gas was off by 0.38 eV on average (70% of their mean size), and too low in 16. Against seven measured activation energies of eliminations from silanes, halodisilanes and germanes in the gas, r²SCAN+rVV10 with zero-point terms was off by 0.18 eV on average (8%), and missed our mark on the changes between like reactions (0.28 eV off, or about 100% of their mean size). On those molecules ωB97M-V (7%) and CCSD(T) (5%) met our marks. The highest step of one atom's removal didn't predict the measured activation energies of eight whole etches of Si and SiO₂, and missed our mark. Three of those, all by halogens or their atoms, had a stage for which no path to a stable product was found, and the other five were off by 0.8 eV on average (about 80%). RPBE has no dispersion term, so can put a state that dispersion binds, as it does a large adsorbed molecule, far too high. The methods' agreement is therefore also counted without it. A value “on a cluster” is a hybrid's on the slab, corrected to the named method on a cluster that is cut from it, and so isn't independent of that hybrid's."], "members": [{"member": "Ge(110), with one H on each top Ge atom; site 1; (*Ge)(*GeH)GeI₂; bond to *Ge (a back bond)", "note": "Its own record lists a doubt. Earlier steps pressed their atoms into a tight place, and the value includes the relief of any strain there.", "r²SCAN+rVV10": -0.66, "HSE06-D3(BJ)": -0.77, "rev-vdW-DF2": -0.65, "RPBE": -0.05, "ωB97M-V on a cluster": -0.57}, {"member": "Ge(111), with one H on each top Ge atom; site 1; (*Ge)₂GeI₂; bond to *Ge (a back bond)", "note": "Its own record lists a doubt. In its product one of the etchant's halogens bridges two atoms.", "r²SCAN+rVV10": -0.63, "HSE06-D3(BJ)": -0.78, "rev-vdW-DF2": -0.62, "RPBE": 0.0, "ωB97M-V on a cluster": -0.57}], "agreement": {"margin": 0.03, "all methods but RPBE and ωB97M-V on a cluster": {"on_each_member's_sign": {"agree": 2, "disagree": 0}, "on_each_pair's_order": {"agree": 0, "disagree": 0, "too_close_to_tell": 1}}, "all methods": {"on_each_member's_sign": {"agree": 1, "disagree": 0, "too_close_to_tell": 1}, "on_each_pair's_order": {"agree": 0, "disagree": 0, "too_close_to_tell": 1}}, "HSE06-D3(BJ) against r²SCAN+rVV10": {"on_each_member's_sign": {"agree": 2, "disagree": 0}, "on_each_pair's_order": {"agree": 0, "disagree": 0, "too_close_to_tell": 1}, "mean_difference": -0.13, "mean_absolute_difference_as_percent_of_the_mean_size": 20.2, "mean_absolute_difference_in_changes_between_members_as_percent_of_their_mean_size": 133.3}, "rev-vdW-DF2 against r²SCAN+rVV10": {"on_each_member's_sign": {"agree": 2, "disagree": 0}, "on_each_pair's_order": {"agree": 0, "disagree": 0, "too_close_to_tell": 1}, "mean_difference": 0.01, "mean_absolute_difference_as_percent_of_the_mean_size": 1.6, "mean_absolute_difference_in_changes_between_members_as_percent_of_their_mean_size": 0.0}, "RPBE against r²SCAN+rVV10": {"on_each_member's_sign": {"agree": 1, "disagree": 0, "too_close_to_tell": 1}, "on_each_pair's_order": {"agree": 0, "disagree": 0, "too_close_to_tell": 1}, "mean_difference": 0.62, "mean_absolute_difference_as_percent_of_the_mean_size": 96.1, "mean_absolute_difference_in_changes_between_members_as_percent_of_their_mean_size": 66.7}, "ωB97M-V on a cluster against r²SCAN+rVV10": {"on_each_member's_sign": {"agree": 2, "disagree": 0}, "on_each_pair's_order": {"agree": 0, "disagree": 0, "too_close_to_tell": 1}, "mean_difference": 0.075, "mean_absolute_difference_as_percent_of_the_mean_size": 11.6, "mean_absolute_difference_in_changes_between_members_as_percent_of_their_mean_size": 100.0}}}]}